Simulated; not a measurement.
{"series": "Guests making the same hops into vacancies of amorphous Pd₇₈Cu₆Si₁₆: hop 4, between sites of Pd", "what_changes": "the guest", "about": "These values are gathered from the members' own records, and the series may have further members that aren't given here. A pair of members is compared in the methods that have both. The methods disagree on it if two put it in opposite orders, each by more than any stated margin, and it's otherwise too close to tell if one is within that margin. Signs are counted likewise. A percentage is null where the mean size is within the margin. Agreement between methods doesn't show that they're right.", "quantities": [{"quantity": "the energy of putting the guest on that site, against both elements, in eV", "methods_and_checks": ["Plane-wave PAW DFT, on paths that a learned potential proposed, in cells of 100 to 120 atoms that learned potentials quenched. The other methods are single points on them, and PBEsol's and RPBE's are scaled to their own volumes. This missed its check. In 16 cases in Pd–Cu–Si and Fe–Ni–B glasses, changes between guests in the main method's mean activation over the host's own atom were set against those in measured activation energies of diffusion (as tabulated by Faupel et al., Rev. Mod. Phys., 2003). They were off by a mean of 0.92 eV, or 105% of their measured size, and 20 of the 45 over 0.3 eV had the right sign. No barrier, binding, substitution energy or vacancy's energy was checked by itself. Sites differ, and one guest's barriers in one host scatter by a median 60% of their mean."], "members": [{"member": "W", "r²SCAN": 1.78, "PBEsol": 1.41, "RPBE": 1.6}, {"member": "Ir", "r²SCAN": 1.08, "PBEsol": 1.05, "RPBE": 1.05}, {"member": "Pt", "r²SCAN": -0.02, "PBEsol": 0.03, "RPBE": 0.02}, {"member": "Au", "r²SCAN": 0.13, "PBEsol": 0.13, "RPBE": 0.15}, {"member": "Hg", "r²SCAN": 0.28, "PBEsol": 0.17, "RPBE": 0.66}, {"member": "Tl", "r²SCAN": 0.38, "PBEsol": 0.34, "RPBE": 0.51}, {"member": "Pb", "r²SCAN": 0.33, "PBEsol": 0.31, "RPBE": 0.38}, {"member": "Bi", "r²SCAN": 0.47, "PBEsol": 0.29, "RPBE": 0.35}], "agreement": {"margin": 0.05, "all methods": {"on_each_member's_sign": {"agree": 7, "disagree": 0, "too_close_to_tell": 1}, "on_each_pair's_order": {"agree": 21, "disagree": 4, "too_close_to_tell": 3}}, "PBEsol against r²SCAN": {"on_each_member's_sign": {"agree": 7, "disagree": 0, "too_close_to_tell": 1}, "on_each_pair's_order": {"agree": 23, "disagree": 0, "too_close_to_tell": 5}, "mean_difference": -0.0875, "mean_absolute_difference_as_percent_of_the_mean_size": 17.9, "mean_absolute_difference_in_changes_between_members_as_percent_of_their_mean_size": 22.9}, "RPBE against r²SCAN": {"on_each_member's_sign": {"agree": 7, "disagree": 0, "too_close_to_tell": 1}, "on_each_pair's_order": {"agree": 22, "disagree": 3, "too_close_to_tell": 3}, "mean_difference": 0.0363, "mean_absolute_difference_as_percent_of_the_mean_size": 21.3, "mean_absolute_difference_in_changes_between_members_as_percent_of_their_mean_size": 30.2}}}, {"quantity": "the guest's binding to the vacancy, positive where they attract, in eV", "methods_and_checks": ["Plane-wave PAW DFT, on paths that a learned potential proposed, in cells of 100 to 120 atoms that learned potentials quenched. The other methods are single points on them, and PBEsol's and RPBE's are scaled to their own volumes. This missed its check. In 16 cases in Pd–Cu–Si and Fe–Ni–B glasses, changes between guests in the main method's mean activation over the host's own atom were set against those in measured activation energies of diffusion (as tabulated by Faupel et al., Rev. Mod. Phys., 2003). They were off by a mean of 0.92 eV, or 105% of their measured size, and 20 of the 45 over 0.3 eV had the right sign. No barrier, binding, substitution energy or vacancy's energy was checked by itself. Sites differ, and one guest's barriers in one host scatter by a median 60% of their mean."], "members": [{"member": "W", "note": "Its record lists a doubt.", "r²SCAN": 0.48, "PBEsol": 0.19, "RPBE": 0.41}, {"member": "Ir", "r²SCAN": -0.03, "PBEsol": -0.05, "RPBE": -0.06}, {"member": "Pt", "r²SCAN": 0.03, "PBEsol": 0.03, "RPBE": 0.01}, {"member": "Au", "note": "Its record lists a doubt.", "r²SCAN": 0.05, "PBEsol": 0.07, "RPBE": 0.05}, {"member": "Hg", "r²SCAN": 0.05, "PBEsol": 0.07, "RPBE": 0.06}, {"member": "Tl", "r²SCAN": 0.09, "PBEsol": 0.11, "RPBE": 0.11}, {"member": "Pb", "r²SCAN": 0.15, "PBEsol": 0.17, "RPBE": 0.17}, {"member": "Bi", "r²SCAN": 0.18, "PBEsol": 0.2, "RPBE": 0.17}], "agreement": {"margin": 0.05, "all methods": {"on_each_member's_sign": {"agree": 4, "disagree": 0, "too_close_to_tell": 4}, "on_each_pair's_order": {"agree": 20, "disagree": 0, "too_close_to_tell": 8}}, "PBEsol against r²SCAN": {"on_each_member's_sign": {"agree": 4, "disagree": 0, "too_close_to_tell": 4}, "on_each_pair's_order": {"agree": 20, "disagree": 0, "too_close_to_tell": 8}, "mean_difference": -0.0262, "mean_absolute_difference_as_percent_of_the_mean_size": 38.7, "mean_absolute_difference_in_changes_between_members_as_percent_of_their_mean_size": 52.1}, "RPBE against r²SCAN": {"on_each_member's_sign": {"agree": 4, "disagree": 0, "too_close_to_tell": 4}, "on_each_pair's_order": {"agree": 22, "disagree": 0, "too_close_to_tell": 6}, "mean_difference": -0.01, "mean_absolute_difference_as_percent_of_the_mean_size": 17.0, "mean_absolute_difference_in_changes_between_members_as_percent_of_their_mean_size": 21.0}}}, {"quantity": "the hop's barrier, in eV", "methods_and_checks": ["Plane-wave PAW DFT, on paths that a learned potential proposed, in cells of 100 to 120 atoms that learned potentials quenched. The other methods are single points on them, and PBEsol's and RPBE's are scaled to their own volumes. This missed its check. In 16 cases in Pd–Cu–Si and Fe–Ni–B glasses, changes between guests in the main method's mean activation over the host's own atom were set against those in measured activation energies of diffusion (as tabulated by Faupel et al., Rev. Mod. Phys., 2003). They were off by a mean of 0.92 eV, or 105% of their measured size, and 20 of the 45 over 0.3 eV had the right sign. No barrier, binding, substitution energy or vacancy's energy was checked by itself. Sites differ, and one guest's barriers in one host scatter by a median 60% of their mean."], "members": [{"member": "W", "note": "Its record lists a doubt.", "r²SCAN": 1.31, "PBEsol": 1.5, "RPBE": 1.12}, {"member": "Ir", "r²SCAN": 0.47, "PBEsol": 0.35, "RPBE": 0.41}, {"member": "Pt", "r²SCAN": 0.55, "PBEsol": 0.56, "RPBE": 0.46}, {"member": "Au", "note": "Its record lists a doubt.", "r²SCAN": 0.49, "PBEsol": 0.49, "RPBE": 0.39}, {"member": "Hg", "note": "From both sites the guest relaxed to within 1 Å of one place, so it makes no hop between them."}, {"member": "Tl", "note": "From both sites the guest relaxed to within 1 Å of one place, so it makes no hop between them."}, {"member": "Pb", "note": "From both sites the guest relaxed to within 1 Å of one place, so it makes no hop between them."}, {"member": "Bi", "note": "From both sites the guest relaxed to within 1 Å of one place, so it makes no hop between them."}], "agreement": {"margin": 0.05, "all methods": {"on_each_member's_sign": {"agree": 4, "disagree": 0}, "on_each_pair's_order": {"agree": 4, "disagree": 0, "too_close_to_tell": 2}}, "PBEsol against r²SCAN": {"on_each_member's_sign": {"agree": 4, "disagree": 0}, "on_each_pair's_order": {"agree": 5, "disagree": 0, "too_close_to_tell": 1}, "mean_difference": 0.02, "mean_absolute_difference_as_percent_of_the_mean_size": 11.3, "mean_absolute_difference_in_changes_between_members_as_percent_of_their_mean_size": 36.4}, "RPBE against r²SCAN": {"on_each_member's_sign": {"agree": 4, "disagree": 0}, "on_each_pair's_order": {"agree": 4, "disagree": 0, "too_close_to_tell": 2}, "mean_difference": -0.11, "mean_absolute_difference_as_percent_of_the_mean_size": 15.6, "mean_absolute_difference_in_changes_between_members_as_percent_of_their_mean_size": 15.5}}}, {"quantity": "the energy of forming the vacancy beside the guest and making the hop, over that for the host's own atom, in eV", "methods_and_checks": ["Plane-wave PAW DFT, on paths that a learned potential proposed, in cells of 100 to 120 atoms that learned potentials quenched. The other methods are single points on them, and PBEsol's and RPBE's are scaled to their own volumes. This missed its check. In 16 cases in Pd–Cu–Si and Fe–Ni–B glasses, changes between guests in the main method's mean activation over the host's own atom were set against those in measured activation energies of diffusion (as tabulated by Faupel et al., Rev. Mod. Phys., 2003). They were off by a mean of 0.92 eV, or 105% of their measured size, and 20 of the 45 over 0.3 eV had the right sign. No barrier, binding, substitution energy or vacancy's energy was checked by itself. Sites differ, and one guest's barriers in one host scatter by a median 60% of their mean."], "members": [{"member": "W", "note": "Its record lists a doubt.", "r²SCAN": 0.43, "PBEsol": 0.88, "RPBE": 0.39}, {"member": "Ir", "r²SCAN": 0.1, "PBEsol": -0.03, "RPBE": 0.14}, {"member": "Pt", "r²SCAN": 0.12, "PBEsol": 0.1, "RPBE": 0.12}, {"member": "Au", "note": "Its record lists a doubt.", "r²SCAN": 0.05, "PBEsol": -0.01, "RPBE": 0.02}, {"member": "Hg", "note": "From both sites the guest relaxed to within 1 Å of one place, so it makes no hop between them."}, {"member": "Tl", "note": "From both sites the guest relaxed to within 1 Å of one place, so it makes no hop between them."}, {"member": "Pb", "note": "From both sites the guest relaxed to within 1 Å of one place, so it makes no hop between them."}, {"member": "Bi", "note": "From both sites the guest relaxed to within 1 Å of one place, so it makes no hop between them."}], "agreement": {"margin": 0.05, "all methods": {"on_each_member's_sign": {"agree": 2, "disagree": 0, "too_close_to_tell": 2}, "on_each_pair's_order": {"agree": 4, "disagree": 0, "too_close_to_tell": 2}}, "PBEsol against r²SCAN": {"on_each_member's_sign": {"agree": 2, "disagree": 0, "too_close_to_tell": 2}, "on_each_pair's_order": {"agree": 4, "disagree": 0, "too_close_to_tell": 2}, "mean_difference": 0.06, "mean_absolute_difference_as_percent_of_the_mean_size": 94.3, "mean_absolute_difference_in_changes_between_members_as_percent_of_their_mean_size": 153.4}, "RPBE against r²SCAN": {"on_each_member's_sign": {"agree": 3, "disagree": 0, "too_close_to_tell": 1}, "on_each_pair's_order": {"agree": 4, "disagree": 0, "too_close_to_tell": 2}, "mean_difference": -0.0075, "mean_absolute_difference_as_percent_of_the_mean_size": 15.7, "mean_absolute_difference_in_changes_between_members_as_percent_of_their_mean_size": 23.3}}}]}